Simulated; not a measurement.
{"formula": "Rh2PtIn", "space_group": "I-4m2", "property": "magnetocrystalline anisotropy and orbital moments", "method": {"name": "r²SCAN with spin–orbit coupling, in the projected form, by second variation, summed by tetrahedra", "program": "dft", "known_error": "On 20 ferromagnetic metals in our tests, given their measured structures and orders, it had the measured easy direction for 16 and the anisotropy constant within a factor of two for 10, but another order can reverse its sign. r²SCAN has no unique form for spins that can tilt. On 60 random magnets with small cells, in the DFT code but with smearing, older PAW data and coarser k-meshes, the spin–orbit part in its multicollinear form, which we trust less, differed from the projected form's by a median of 21%, and had the other sign for 6. In the projected form, second variation came within 10% of self-consistent runs for 56 of the 58 of those that had both."}, "notes": ["With so heavy an element, second variation can be a third off a self-consistent result.", "The anisotropy is for 0 K, and includes the dipolar energy. We haven't tested the orbital moments against measurements.", "An element's sites are numbered as they come in the structure.", "The remaining notes are on the crystal's structure and ground state.", "The magnetic orders were compared without spin–orbit coupling, which is strong on Rh, and can change which is lowest.", "r²SCAN can give a metal moments that are too large, or that the real one lacks, and can choose the wrong order."], "values": {"anisotropy_constant_MJ_per_m3": -7.16, "anisotropy_energy_meV_per_magnetic_atom": -1.4, "easy_plane_at_right_angles_to": "c", "direction_is_clear_of_the_k_point_error": true, "field_that_turns_it_out_of_the_plane_T": 78, "spin_magnetisation_T": 0.23, "orbital_moments_μB": {"spins along c": {"Rh1": 0.005, "Rh2": 0.065, "Pt": 0.024}, "spins along a": {"Rh1": 0.018, "Rh2": 0.051, "Pt": 0.029}}}, "structure": {"cell": {"a": 3.989, "c": 7.808}, "sites": [["Rh", "2a", 0, 0, 0], ["Rh", "2c", 0, 0.5, 0.25], ["Pt", "2b", 0, 0, 0.5], ["In", "2d", 0, 0.5, 0.75]], "relaxed_in": "r²SCAN", "starting_structure": "a calculated one from the Alexandria database"}, "ground_state": {"method": "r²SCAN", "program": "dft", "energy_above_hull_meV_per_atom": 52, "magnetic_order": "ferromagnetic"}, "notes_on_the_results": {"notes": ["Spin–orbit coupling is added to the collinear state by second variation. In r²SCAN the spin moments within atomic spheres are Rh1 0.44, Rh2 0.68, Pt 0.18 μB.", "The spins lie in the plane at right angles to c. Along c they cost 1.39 meV per magnetic atom more, so K = −7.16 MJ/m³, to within about 0.33 from the k-points and how they are summed.", "In meV per magnetic atom, the energy along a less that along c is made of −1.26 from spin–orbit coupling in second variation with smearing, −0.13 from removing the smearing and +0.00 from the dipolar fields between the atoms (without a sample's shape). Half the change in each element's spin–orbit energy is Rh −0.93, Pt −0.06, In +0.07. That splits what two elements cause together equally between them, and would add up to the first part if second order were exact.", "Orbital moments are means over a site's atoms, projected on orthogonalised (Löwdin) atomic orbitals, in second variation, and positive where parallel to the atom's spin.", "As a magnet it has no easy axis, and so no magnetic hardness.", "The dipolar part is summed over the spin density of the run without spin–orbit coupling. It leaves out each atom's field on itself, taking an atom to be all the points that lie nearest to it.", "In its projected form, r²SCAN sees the spin density only along the direction that is being tested, so a tilt of the spins away from that direction has no exchange field.", "The finest k-mesh has 16,200 points. The directions' energies are summed on it by tetrahedra, which have no smearing but converge more slowly with the k-mesh. The density, the spin and orbital moments and the elements' shares have a Gaussian smearing of 0.1 eV. The PAW data and the cutoff, of 627 eV, are the defaults of the DFT code."]}, "run_times": {"this_property": ["r²SCAN single point (4 atoms, 600 k-points, spin-polarised): 26 s on 4 vCPUs (Intel Xeon).", "NumPy and SciPy, dipolar sum over the spin density: 2 s on 4 vCPUs (Intel Xeon).", "r²SCAN single point with force-theorem magnetic anisotropy, continued from the converged state, 2 runs (4 atoms, 600 k-points, spin-polarised): 2.7 min (4,800-point k-mesh for the non-self-consistent bands) and 6.0 min (16,200-point k-mesh for the non-self-consistent bands) on 4 vCPUs (Intel Xeon).", "Together these used 37 vCPU-minutes."]}}